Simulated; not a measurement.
{"material": "Sr₀.₅Ca₀.₅HfO₃/PbHfO₃ on Sr₀.₅Ca₀.₅HfO₃(001)", "family": "junctions of perovskite oxides", "design": {"substrate": "Sr0.5Ca0.5HfO3", "face": "001", "first": "Sr0.5Ca0.5HfO3", "second": "PbHfO3"}, "junction": "Sr₀.₅Ca₀.₅HfO₃/PbHfO₃ on Sr₀.₅Ca₀.₅HfO₃(001)", "structure": "perovskite", "substrate": "Sr₀.₅Ca₀.₅HfO₃", "face": "(001)", "method": {"program": "dft", "version": "0.2.0 for most permittivities and relaxations of superlattices", "settings": "PAW at 520 eV. Each layer is relaxed in r²SCAN as a strained bulk crystal. Its band edges are those of a dielectric-dependent hybrid, which is PBE0 with its share of exact exchange set once to the inverse of the layer's electronic permittivity in r²SCAN. r²SCAN adds the shifts from a finer k-mesh and from spin–orbit coupling. The potentials at the atoms of an r²SCAN superlattice line up the two layers, whose middles are held while the interfaces relax, and the barriers are the mean of its two interfaces'."}, "check_against_measurements": {"summary": "The barrier for holes was compared with five measured junctions (Schafranek et al., 2011; Treske et al., 2015; Baniecki et al., 2017; Kim et al., 2019; Hoffmann et al., 2026), which are too few for a verdict. Two of the five are photoemission values that their authors think 0.3 and 0.4 eV too small, and two more junctions were left out since laboratories disagree. Its mean error was 0.58 eV in a value, more than the measured values' mean size of 0.34 eV, and 0.43 eV in a change between two junctions, which beats predicting no change (0.73 eV) only through one of the five. Two barriers calculated as 1.1 eV were measured as 0.16 and 0.30 eV, and one calculated as −0.54 eV as 0.15 eV. HSE06, which hadn't been chosen beforehand, did better on the same five, with 0.37 eV in a value and 0.16 eV in a change. The barrier for electrons did worse than predicting no change, with a mean error of 1.2 eV on six junctions, whose values were derived from valence offsets and gaps, or from tunnelling fits that their authors call underestimates (Kim et al., 2017 and 2019; Cho et al., 2021). Alloys and the gaps are unchecked.", "properties": {"barrier for holes": {"bar": "missed, with too few cases, an error in a change of 0.43 eV, against a bar of 0.35 and 0.73 for predicting no change, and an error in a value of 0.58 eV, against a bar of 0.17", "least_change_taken_as_resolved": "0.75 eV"}}, "failed": {"barrier for electrons": "an error in a change of 0.83 eV, against a bar of 0.13 and 0.27 for predicting no change"}}, "warnings": "An alloy is one small ordered cell, the interfaces are undoped, and the atoms don't vibrate. Whether a layer could be grown, or would relax its strain, separate or take another structure, is untested. Each bulk layer keeps a centre of inversion, so a ferroelectric is calculated unpolarised. The superlattice's free planes can polarise. In five junctions with a titanate, barring their moves in the plane changed the r²SCAN line-up by up to 0.05 eV. Relaxed in the DFT code's r²SCAN, eleven alloys' lattice constants lay from 0.1% below to 0.8% above the interpolated ones, so an alloy's strains can be out by that much. Two B cations in equal amounts are in rock-salt order, whose gap may be far from a random alloy's. The layers share an AO plane at one interface and a BO₂ plane at the other, and the barriers are the mean of the two. Those planes leave no charge even where the cations' valences differ, so any electron gas is left out.", "definitions": "The barrier for electrons is the second layer's conduction edge less the first's, and that for holes is the first's valence edge less the second's. Of the four methods, the last is the result, and the only one that the check against measurements speaks of. The substrate only sets the lattice in the plane. Strain is positive under tension, against a lattice that in an alloy is interpolated linearly between calculated ones.", "barriers_from_the_first_layer_into_the_second_eV": {"r²SCAN": {"electrons": -1.033, "holes": -0.662}, "HSE06": {"electrons": -1.25, "holes": -0.973}, "dielectric-dependent hybrid": {"electrons": -1.462, "holes": -1.307}, "that hybrid with spin–orbit coupling": {"electrons": -1.8, "holes": -1.262}}, "calculated_alignment": "straddling (type I)", "layers": [{"material": "Sr₀.₅Ca₀.₅HfO₃", "is_an_ordered_model_of_an_alloy": true, "strains_along_the_cell_vectors_in_the_plane_percent": [0.0, 0.0], "principal_strains_in_the_plane_percent": [0.0, 0.0], "strain_along_the_growth_percent": 0.19, "mean_bonds_A": {"Hf–O": 2.083}, "mean_B_O_B_angles_degrees": {"in the plane": 151.8, "across the plane": 151.9}, "electronic_permittivity_r2scan": 4.09, "share_of_exact_exchange": 0.245, "orbitals_of_the_edges_r2scan": {"valence": {"O 2p": 0.981, "Hf 5p": 0.007, "Hf 4f": 0.009}, "conduction": {"O 2p": 0.031, "Hf 5d": 0.968}}, "gap_eV": {"r²SCAN": 4.775, "HSE06": 5.863, "dielectric-dependent hybrid": 6.564, "that hybrid with spin–orbit coupling": 6.492}, "structure_before_relaxing_A": {"symbols": ["O", "O", "O", "O", "O", "O", "O", "O", "O", "O", "O", "O", "Hf", "Hf", "Hf", "Hf", "Sr", "Ca", "Sr", "Ca"], "cell": [[5.71, 0.0, 0.0], [0.0, 5.71, 0.0], [0.0, 0.0, 8.076]], "positions": [[1.28475, 1.57025, -0.201879], [4.13975, 1.28475, 0.201879], [1.57025, 4.42525, -0.201879], [4.42525, 4.13975, 0.201879], [0.28553, 0.0, 2.019], [2.56947, 2.855, 2.019], [1.28475, 1.57025, 4.239879], [4.13975, 1.28475, 3.836121], [1.57025, 4.42525, 4.239879], [4.42525, 4.13975, 3.836121], [-0.28553, 0.0, 6.057], [3.14053, 2.855, 6.057], [0.0, 0.0, 0.0], [2.855, 2.855, 0.0], [0.0, 0.0, 4.038], [2.855, 2.855, 4.038], [2.855, 0.0, 2.019], [0.0, 2.855, 2.019], [2.855, 0.0, 6.057], [0.0, 2.855, 6.057]]}, "structure_after_relaxing_A": {"symbols": ["O", "O", "O", "O", "O", "O", "O", "O", "O", "O", "O", "O", "Hf", "Hf", "Hf", "Hf", "Sr", "Ca", "Sr", "Ca"], "cell": [[5.71, 0.0, 0.0], [0.0, 5.71, 0.0], [0.0, 0.0, 8.091514]], "positions": [[1.161416, 1.694394, 7.667524], [4.02748, 1.173497, 0.265478], [1.68252, 4.536503, 7.826037], [4.548584, 4.015606, 0.42399], [0.415022, 0.261975, 2.022879], [2.334186, 2.880703, 2.022879], [1.161416, 1.694394, 4.469747], [4.02748, 1.173497, 3.78028], [1.68252, 4.536503, 4.311235], [4.548584, 4.015606, 3.621767], [5.294978, -0.261975, 6.068636], [3.375814, 2.829297, 6.068636], [0.0, 0.0, -0.0], [2.855, 2.855, -0.0], [0.0, 0.0, 4.045757], [2.855, 2.855, 4.045757], [2.888147, -0.187887, 2.022879], [-0.024605, 2.652103, 2.022879], [2.821853, 0.187887, 6.068636], [0.024605, 3.057897, 6.068636]]}}, {"material": "PbHfO₃", "is_an_ordered_model_of_an_alloy": false, "strains_along_the_cell_vectors_in_the_plane_percent": [-1.79, -1.79], "principal_strains_in_the_plane_percent": [-1.79, -1.79], "strain_along_the_growth_percent": 1.58, "mean_bonds_A": {"Hf–O": 2.079}, "mean_B_O_B_angles_degrees": {"in the plane": 156.4, "across the plane": 162.5}, "electronic_permittivity_r2scan": 5.79, "share_of_exact_exchange": 0.173, "orbitals_of_the_edges_r2scan": {"valence": {"O 2p": 0.755, "Pb 6s": 0.236}, "conduction": {"O 2s": 0.151, "O 2p": 0.083, "Hf 5s": 0.01, "Hf 6s": 0.006, "Hf 5d": 0.049, "Pb 6p": 0.699}}, "gap_eV": {"r²SCAN": 3.079, "HSE06": 3.639, "dielectric-dependent hybrid": 3.795, "that hybrid with spin–orbit coupling": 3.43}, "structure_before_relaxing_A": {"symbols": ["O", "O", "O", "O", "O", "O", "O", "O", "O", "O", "O", "O", "Hf", "Hf", "Hf", "Hf", "Pb", "Pb", "Pb", "Pb"], "cell": [[5.71, 0.0, 0.0], [0.0, 5.71, 0.0], [0.0, 0.0, 8.311527]], "positions": [[1.28475, 1.57025, -0.207794], [4.13975, 1.28475, 0.207794], [1.57025, 4.42525, -0.207794], [4.42525, 4.13975, 0.207794], [0.285492, 0.0, 2.077882], [2.569508, 2.855, 2.077882], [1.28475, 1.57025, 4.363558], [4.13975, 1.28475, 3.947969], [1.57025, 4.42525, 4.363558], [4.42525, 4.13975, 3.947969], [-0.285492, 0.0, 6.233645], [3.140492, 2.855, 6.233645], [0.0, 0.0, 0.0], [2.855, 2.855, 0.0], [0.0, 0.0, 4.155764], [2.855, 2.855, 4.155764], [2.855, 0.0, 2.077882], [0.0, 2.855, 2.077882], [2.855, 0.0, 6.233645], [0.0, 2.855, 6.233645]]}, "structure_after_relaxing_A": {"symbols": ["O", "O", "O", "O", "O", "O", "O", "O", "O", "O", "O", "O", "Hf", "Hf", "Hf", "Hf", "Pb", "Pb", "Pb", "Pb"], "cell": [[5.71, 0.0, 0.0], [0.0, 5.71, 0.0], [0.0, 0.0, 8.351745]], "positions": [[1.174411, 1.67935, 8.127741], [4.029411, 1.17565, 0.224004], [1.680589, 4.53435, 8.127741], [4.535589, 4.03065, 0.224004], [0.318004, 0.039621, 2.087936], [2.536996, 2.894621, 2.087936], [1.174411, 1.67935, 4.399877], [4.029411, 1.17565, 3.951868], [1.680589, 4.53435, 4.399877], [4.535589, 4.03065, 3.951868], [5.391996, -0.039621, 6.263809], [3.173004, 2.815379, 6.263809], [0.0, -0.0, -0.0], [2.855, 2.855, -0.0], [0.0, -0.0, 4.175873], [2.855, 2.855, 4.175873], [2.845985, -0.085846, 2.087936], [0.009015, 2.769154, 2.087936], [2.864015, 0.085846, 6.263809], [-0.009015, 2.940846, 6.263809]]}}], "superlattice": {"thicknesses_A": {"PbHfO₃": 23.0, "Sr₀.₅Ca₀.₅HfO₃": 26.3}, "atoms_held": [1, 3, 6, 8, 11, 14, 17, 20, 23, 26, 29, 31, 34, 36, 39, 42, 45, 48, 51, 53, 56, 59, 63, 66, 70, 73, 76, 79, 82, 85, 89, 92, 95, 98, 102, 105, 108, 111, 115, 118], "structure_before_relaxing_A": {"symbols": ["O", "O", "O", "O", "O", "O", "O", "O", "O", "O", "O", "O", "O", "O", "O", "O", "O", "O", "O", "O", "O", "O", "O", "O", "O", "O", "O", "O", "O", "O", "O", "O", "O", "Hf", "Hf", "Hf", "Hf", "Hf", "Hf", "Hf", "Hf", "Hf", "Hf", "Hf", "Pb", "Pb", "Pb", "Pb", "Pb", "Pb", "Pb", "Pb", "Pb", "Pb", "Pb", "O", "O", "O", "O", "O", "O", "O", "O", "O", "O", "O", "O", "O", "O", "O", "O", "O", "O", "O", "O", "O", "O", "O", "O", "O", "O", "O", "O", "O", "O", "O", "O", "O", "O", "O", "O", "O", "O", "O", "Hf", "Hf", "Hf", "Hf", "Hf", "Hf", "Hf", "Hf", "Hf", "Hf", "Hf", "Hf", "Hf", "Sr", "Sr", "Sr", "Ca", "Ca", "Ca", "Sr", "Sr", "Sr", "Sr", "Ca", "Ca", "Ca"], "cell": [[5.71, 0.0, 0.0], [0.0, 5.71, 0.0], [0.0, 0.0, 49.264719]], "positions": [[1.174411, 1.67935, 49.040715], [1.174411, 1.67935, 8.127741], [1.174411, 1.67935, 16.479486], [4.029411, 1.17565, 8.575749], [4.029411, 1.17565, 16.927494], [1.680589, 4.53435, 49.040715], [1.680589, 4.53435, 8.127741], [1.680589, 4.53435, 16.479486], [4.535589, 4.03065, 8.575749], [4.535589, 4.03065, 16.927494], [0.318004, 0.039621, 2.087936], [0.318004, 0.039621, 10.439681], [0.318004, 0.039621, 18.791426], [2.536996, 2.894621, 2.087936], [2.536996, 2.894621, 10.439681], [2.536996, 2.894621, 18.791426], [1.174411, 1.67935, 4.399877], [1.174411, 1.67935, 12.751622], [1.174411, 1.67935, 21.103367], [4.029411, 1.17565, 3.951868], [4.029411, 1.17565, 12.303613], [4.029411, 1.17565, 20.655358], [1.680589, 4.53435, 4.399877], [1.680589, 4.53435, 12.751622], [1.680589, 4.53435, 21.103367], [4.535589, 4.03065, 3.951868], [4.535589, 4.03065, 12.303613], [4.535589, 4.03065, 20.655358], [5.391996, 5.670379, 6.263809], [5.391996, 5.670379, 14.615554], [3.173004, 2.815379, 6.263809], [3.173004, 2.815379, 14.615554], [3.173004, 2.815379, 22.967299], [-0.0, -0.0, -0.0], [-0.0, -0.0, 8.351745], [-0.0, -0.0, 16.70349], [2.855, 2.855, 8.351745], [2.855, 2.855, 16.70349], [-0.0, -0.0, 4.175873], [-0.0, -0.0, 12.527618], [-0.0, -0.0, 20.879363], [2.855, 2.855, 4.175873], [2.855, 2.855, 12.527618], [2.855, 2.855, 20.879363], [2.845985, 5.624154, 2.087936], [2.845985, 5.624154, 10.439681], [2.845985, 5.624154, 18.791426], [0.009015, 2.769154, 2.087936], [0.009015, 2.769154, 10.439681], [0.009015, 2.769154, 18.791426], [2.864015, 0.085846, 6.263809], [2.864015, 0.085846, 14.615554], [5.700985, 2.940846, 6.263809], [5.700985, 2.940846, 14.615554], [5.700985, 2.940846, 22.967299], [1.161416, 1.694394, 24.566187], [1.161416, 1.694394, 32.657701], [1.161416, 1.694394, 40.749215], [4.02748, 1.173497, 25.255655], [4.02748, 1.173497, 33.347169], [4.02748, 1.173497, 41.438683], [4.02748, 1.173497, 0.265478], [1.68252, 4.536503, 24.7247], [1.68252, 4.536503, 32.816214], [1.68252, 4.536503, 40.907728], [4.548584, 4.015606, 25.414167], [4.548584, 4.015606, 33.505681], [4.548584, 4.015606, 41.597195], [4.548584, 4.015606, 0.42399], [0.415022, 0.261975, 27.013056], [0.415022, 0.261975, 35.10457], [0.415022, 0.261975, 43.196084], [2.334186, 2.880703, 27.013056], [2.334186, 2.880703, 35.10457], [2.334186, 2.880703, 43.196084], [1.161416, 1.694394, 29.459924], [1.161416, 1.694394, 37.551438], [1.161416, 1.694394, 45.642952], [4.02748, 1.173497, 28.770457], [4.02748, 1.173497, 36.861971], [4.02748, 1.173497, 44.953485], [1.68252, 4.536503, 29.301412], [1.68252, 4.536503, 37.392926], [1.68252, 4.536503, 45.48444], [4.548584, 4.015606, 28.611944], [4.548584, 4.015606, 36.703458], [4.548584, 4.015606, 44.794972], [5.294978, 5.448025, 22.967299], [5.294978, 5.448025, 31.058813], [5.294978, 5.448025, 39.150327], [5.294978, 5.448025, 47.241841], [3.375814, 2.829297, 31.058813], [3.375814, 2.829297, 39.150327], [3.375814, 2.829297, 47.241841], [0.0, -0.0, 24.990177], [0.0, -0.0, 33.081691], [0.0, -0.0, 41.173205], [2.855, 2.855, 24.990177], [2.855, 2.855, 33.081691], [2.855, 2.855, 41.173205], [2.855, 2.855, -0.0], [0.0, -0.0, 29.035934], [0.0, -0.0, 37.127448], [0.0, -0.0, 45.218962], [2.855, 2.855, 29.035934], [2.855, 2.855, 37.127448], [2.855, 2.855, 45.218962], [2.888147, 5.522113, 27.013056], [2.888147, 5.522113, 35.10457], [2.888147, 5.522113, 43.196084], [5.685395, 2.652103, 27.013056], [5.685395, 2.652103, 35.10457], [5.685395, 2.652103, 43.196084], [2.821853, 0.187887, 22.967299], [2.821853, 0.187887, 31.058813], [2.821853, 0.187887, 39.150327], [2.821853, 0.187887, 47.241841], [0.024605, 3.057897, 31.058813], [0.024605, 3.057897, 39.150327], [0.024605, 3.057897, 47.241841]]}, "structure_after_relaxing_A": {"symbols": ["O", "O", "O", "O", "O", "O", "O", "O", "O", "O", "O", "O", "O", "O", "O", "O", "O", "O", "O", "O", "O", "O", "O", "O", "O", "O", "O", "O", "O", "O", "O", "O", "O", "Hf", "Hf", "Hf", "Hf", "Hf", "Hf", "Hf", "Hf", "Hf", "Hf", "Hf", "Pb", "Pb", "Pb", "Pb", "Pb", "Pb", "Pb", "Pb", "Pb", "Pb", "Pb", "O", "O", "O", "O", "O", "O", "O", "O", "O", "O", "O", "O", "O", "O", "O", "O", "O", "O", "O", "O", "O", "O", "O", "O", "O", "O", "O", "O", "O", "O", "O", "O", "O", "O", "O", "O", "O", "O", "O", "Hf", "Hf", "Hf", "Hf", "Hf", "Hf", "Hf", "Hf", "Hf", "Hf", "Hf", "Hf", "Hf", "Sr", "Sr", "Sr", "Ca", "Ca", "Ca", "Sr", "Sr", "Sr", "Sr", "Ca", "Ca", "Ca"], "cell": [[5.71, 0.0, 0.0], [0.0, 5.71, 0.0], [0.0, 0.0, 49.264719]], "positions": [[1.179655, 1.661964, 48.859415], [1.174411, 1.67935, 8.127741], [1.175198, 1.677578, 16.460782], [4.029411, 1.17565, 8.575749], [4.028342, 1.173692, 16.917549], [1.622022, 4.475039, 48.964931], [1.680589, 4.53435, 8.127741], [1.675602, 4.528637, 16.481639], [4.535589, 4.03065, 8.575749], [4.54028, 4.025765, 16.930368], [0.311061, 0.001167, 2.087231], [0.318004, 0.039621, 10.439681], [0.314848, 0.073792, 18.78346], [2.552309, 2.774268, 2.086989], [2.536996, 2.894621, 10.439681], [2.530666, 2.814443, 18.781475], [1.198726, 1.654135, 4.434191], [1.174411, 1.67935, 12.751622], [1.224848, 1.628939, 21.169293], [4.030405, 1.168864, 3.963915], [4.029411, 1.17565, 12.303613], [4.024889, 1.17043, 20.67024], [1.66175, 4.508842, 4.405361], [1.680589, 4.53435, 12.751622], [1.671314, 4.523995, 21.107456], [4.536125, 4.028906, 3.940807], [4.535589, 4.03065, 12.303613], [4.529214, 4.036114, 20.600039], [5.384194, 5.654026, 6.265251], [5.391996, 5.670379, 14.615554], [3.183091, 2.803745, 6.264686], [3.173004, 2.815379, 14.615554], [3.205575, 2.814709, 22.934987], [-0.002246, 0.029486, -0.006316], [0.0, 0.0, 8.351745], [0.003713, 0.00143, 16.701695], [2.855, 2.855, 8.351745], [2.852627, 2.861607, 16.700836], [0.012359, 0.014889, 4.176186], [0.0, 0.0, 12.527618], [-0.005981, -0.008535, 20.876361], [2.848813, 2.866063, 4.174025], [2.855, 2.855, 12.527618], [2.860018, 2.880551, 20.86668], [2.883009, 5.754372, 2.102958], [2.845985, 5.624154, 10.439681], [2.858113, 5.70511, 18.800435], [-0.022266, 2.894405, 2.089841], [0.009015, 2.769154, 10.439681], [0.003388, 2.774161, 18.762742], [2.868855, 0.108788, 6.266312], [2.864015, 0.085846, 14.615554], [5.701994, 2.96056, 6.27049], [5.700985, 2.940846, 14.615554], [5.730244, 2.898269, 22.937203], [1.221718, 1.647777, 24.685038], [1.161416, 1.694394, 32.657701], [1.161649, 1.694359, 40.746111], [4.077001, 1.209552, 25.264416], [4.02748, 1.173497, 33.347169], [4.02575, 1.174723, 41.43753], [3.986961, 1.131232, 0.21085], [1.727497, 4.566479, 24.76553], [1.68252, 4.536503, 32.816214], [1.680451, 4.536964, 40.90621], [4.549801, 4.027796, 25.424379], [4.548584, 4.015606, 33.505681], [4.546419, 4.017888, 41.600657], [4.54848, 4.006202, 0.262356], [0.407712, 0.244311, 27.025592], [0.415022, 0.261975, 35.10457], [0.414763, 0.26737, 43.194883], [2.339854, 2.888929, 27.025656], [2.334186, 2.880703, 35.10457], [2.330027, 2.884531, 43.195095], [1.163604, 1.693939, 29.457909], [1.161416, 1.694394, 37.551438], [1.150541, 1.70748, 45.642884], [4.032678, 1.176575, 28.775418], [4.02748, 1.173497, 36.861971], [4.02092, 1.177712, 44.943813], [1.687098, 4.538313, 29.314239], [1.68252, 4.536503, 37.392926], [1.678927, 4.54283, 45.482492], [4.554484, 4.01048, 28.620202], [4.548584, 4.015606, 36.703458], [4.542415, 4.023042, 44.808266], [5.350742, 5.659567, 22.938647], [5.291934, 5.445976, 31.063428], [5.294978, 5.448025, 39.150327], [5.303878, 5.480199, 47.240179], [3.379192, 2.827117, 31.063472], [3.375814, 2.829297, 39.150327], [3.36168, 2.809106, 47.241127], [0.011442, -0.030346, 25.003591], [0.0, 0.0, 33.081691], [-0.001096, 0.002409, 41.172683], [2.8612, 2.856818, 25.015817], [2.855, 2.855, 33.081691], [2.853269, 2.855945, 41.172265], [2.85444, 2.878889, -0.010623], [0.0001, -0.006112, 29.043663], [0.0, 0.0, 37.127448], [-0.001387, 0.011397, 45.216767], [2.859139, 2.859718, 29.04491], [2.855, 2.855, 37.127448], [2.846927, 2.855946, 45.216369], [2.885796, 5.543125, 27.012641], [2.888147, 5.522113, 35.10457], [2.886353, 5.522159, 43.19402], [5.689883, 2.625914, 27.025743], [5.685395, 2.652103, 35.10457], [5.680185, 2.658136, 43.204562], [2.820544, 0.165183, 22.924259], [2.822936, 0.191271, 31.063505], [2.821853, 0.187887, 39.150327], [2.823094, 0.182954, 47.242853], [0.026051, 3.056398, 31.059992], [0.024605, 3.057897, 39.150327], [0.016616, 3.087001, 47.261883]]}}, "run_times": ["r²SCAN relaxation of a strained layer in the DFT code, 4 runs (20 atoms): 57 to 128 s each on 16 vCPUs (AMD EPYC, Intel Xeon).", "r²SCAN bands and permittivity of a strained layer in the DFT code, 2 runs (20 atoms): 122 to 161 s each on 16 vCPUs (AMD EPYC, Intel Xeon).", "r²SCAN, HSE06, dielectric-dependent hybrid and spin–orbit levels of a strained layer in the DFT code, 2 runs (20 atoms): 254 to 288 s each on 16 vCPUs (AMD EPYC, Intel Xeon).", "r²SCAN relaxation of the superlattice (120 atoms): 470 s on 16 vCPUs (Intel Xeon)."]}